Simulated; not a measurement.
{"property": "core-level binding energies and their shifts (XPS)", "surface": "Ru(0001), with a full layer of H in fcc hollows", "species": "SiMe3(NEt2) ((diethylamino)trimethylsilane), after a reaction on the surface. It has become C7H20NSi (with H from the slab, with no bond to the surface). Within the slab 3 Ru–H bonds opened.", "structure_from": "r²SCAN+rVV10 in our DFT code relaxed it, after a search with a learned potential. That search was for the whole adsorbate and met this product on the way, so other products may lie lower, and the barrier to it wasn't calculated. In that functional it lies at -0.77 eV from the clean slab and the free adsorbate.", "series": ["Core levels of the products of the adsorption of trimethylsilyl compounds, Me3SiX, on Ru(0001), with a full layer of H in fcc hollows, changing the group X", "Core levels of the products of the adsorption of SiMe3(NEt2) on Ru(0001), changing how the surface is ended"], "slab": "The slab was cut from the bulk crystal, with 4 atomic layers. The lowest 2 are held at the bulk's places. Here its cell has 64 Ru, 35 H, Si, 7 C and N in all, on 1.01 nm², which makes 0.99 of the added species per nm².", "definition": "A binding energy is the energy that takes one electron out of that atom's core shell, with the other electrons relaxed and the nuclei held, as in the main line of an X-ray photoelectron spectrum (XPS). It counts from the Fermi level. For a shift from a gas, the clean face's work function is added. A shift is this line less the other, so that a positive one is a higher binding energy. Its initial-state part is the change in the depth of the shell's Kohn–Sham level without a hole, and its final-state part is the rest, which is negative where the hole is better screened. Satellites, multiplets and vibrations are left out.", "method": "Plane-wave PAW DFT in VASP 6.6.1, in r²SCAN, RPBE and PBEsol, all on that one structure, with a cutoff of 450 eV, real-space projectors, Gaussian smearing of 0.15 eV, a shifted 3×3 mesh, and the Coulomb kernel cut off across the vacuum. The PAW files are Ru, H, Si_GW, C and N_GW. Each energy is the difference of two self-consistent total energies, with and without the hole (ΔSCF). The hole is spherical and has no spin, and the rest of the core is frozen. The runs have no spin. The electron goes to the Fermi level. Our own classical correction, for a charge and its mirror image with the calculated dipole, takes out the repulsion of the hole's periodic images. Charges are Bader's, from critic2, and count the hole's own. They're only a rough guide to a shift, since a hole makes its atom's basin swell, and the border between two atoms of one element moves easily. So a species' gain of Bader electrons overstates what the hole draws from the slab, most of all where its atom is bonded to the surface. A bond here is a distance within about 0.4 Å of the sum of two covalent radii. For H that is 0.3 Å, so a line's fragment may be named without an H that bridges to the surface.", "scale": "The calculation gives only differences, so each functional is made to match one measured line of each element, which no shift depends on: Si 2p3/2 at 107.1 eV in SiH4 gas (our estimate from the 107.3 eV that Ozaki et al., 2016 give for Si 2p, which we take for the doublet's centre); N 1s at 405.52 eV in NH3 gas (as given by Jana and Herbert, 2023); C 1s at 290.84 eV in CH4 gas (as given by Wang and Chong, 2025); Ru 3d5/2 at 280 eV from the Fermi level in ruthenium (as given by the X-Ray Data Booklet).", "known_errors": "Our lab check was on faces of metals, clean and with atoms or small molecules. r²SCAN missed 19 measured shifts of the substrate's own top atoms by 0.07 eV on average, or 20% of their mean size (RPBE by 0.06 eV and PBEsol by 0.06 eV), and by 0.1 at most, and had the right sign in 15 of the 15 of 0.2 eV or more. It missed 34 binding energies by 0.20 eV on average, or 0.05% (RPBE by 0.26 eV and PBEsol by 0.27 eV), and by 0.7 at most. In a change of those from one species or surface to another it missed by 0.29 eV, or 23% of the changes' mean size. That met our own marks. It had no case like this one, with such a species on this sort of substrate, so these values' errors may be larger. On the molecules by which we chose the PAW files, r²SCAN's shifts differed on average from those of all-electron PySCF, whose whole core relaxes, by 0.18 eV for Si (7%; 6 molecules; 0.11 eV in the final-state part alone), 0.04 eV for N (1%; 8 molecules; 0.02 eV in the final-state part alone), 0.05 eV for C (1%; 10 molecules; 0.03 eV in the final-state part alone) and 0.34 eV for Ru (5%; 3 molecules; 0.07 eV in the final-state part alone). In tests on Al, Cu or Ru, a line moved by 0.02 eV on average and 0.07 at most with the holes twice as far apart, at the same coverage (6 holes, in PBEsol); by 0.01 eV on average and 0.02 at most with a finer k-mesh (6 holes, in PBEsol); by 0.04 eV on average and 0.14 at most with a cutoff of 600 eV and exact projectors (6 holes, in r²SCAN). At the top of a tall species the holes' distance moved one by 0.11 eV. No thicker slab of a metal was tested. No shift of a surface species from a free molecule was checked against measurements, and such a one also has the error of the face's vacuum level. The lines are for this coverage, and include the field of the species in the other cells. In three PBEsol tests outside metals, a quarter of the coverage moved a line by 0.14 to 0.37 eV, or 14 to 27% of the species' change to the vacuum level. A line also depends on its structure: bonds 0.02 Å shorter moved one molecule's Hf 4f by 0.22 eV.", "substrate": {"about": "Its own lines are of a hole in a supercell of 96 atoms of the bulk crystal, at the slab's calculated lattice. The scales' crystals have lattices of their own, so even a pure metal's line can differ a little from the one that sets its scale.", "binding_energy_eV": {"Ru 3d5/2": {"r²SCAN": 279.99, "RPBE": 280.0, "PBEsol": 279.99}}, "clean_face's_work_function_eV": {"r²SCAN": 5.0, "RPBE": 4.84, "PBEsol": 5.03}, "work_function_with_the_species_in_r²SCAN_eV": 2.45}, "lines": [{"line": "Si 2p3/2", "atom": "Si1", "which_is": "Si in C7H20NSi (which has no bond to the surface), bonded to 3 C and N", "atoms_like_it_with_itself": 1, "bond_lengths_ang": {"C": [1.85, 1.85, 1.87], "N": [1.88]}, "height_over_the_clean_face's_outermost_heavy_atom_ang": 4.5, "doubt": "With a hole in every cell the work function is under 2 eV, so the species probably draws too many electrons. In one such test, putting the holes twice as far apart cut those by 30%, and the line by 0.11 eV. The hole draws much of an electron from the slab, although its species has no bond to the surface. That state may be weak in a spectrum, whose main line would then lie higher.", "binding_energy_eV": {"r²SCAN": 102.64, "RPBE": 102.57, "PBEsol": 102.45}, "shifts": [{"from": "free SiMe3(NEt2)'s Si bonded to N and 3 C", "eV": {"r²SCAN": 1.89, "RPBE": 1.72, "PBEsol": 1.72}, "initial-state_part_in_r²SCAN_eV": 3.27, "final-state_part_in_r²SCAN_eV": -1.38}], "in_r²SCAN": {"bader_charge_without_and_with_the_hole_e": [2.82, 1.88], "species'_gain_of_bader_electrons_with_the_hole": 0.57, "correction_for_the_hole's_images_already_included_eV": -0.11}}, {"line": "N 1s", "atom": "N2", "which_is": "N in C7H20NSi (which has no bond to the surface), bonded to H, 2 C and Si", "atoms_like_it_with_itself": 1, "bond_lengths_ang": {"H": [1.05], "C": [1.51, 1.51], "Si": [1.88]}, "height_over_the_clean_face's_outermost_heavy_atom_ang": 3.5, "doubt": "With a hole in every cell the work function is under 2 eV, so the species probably draws too many electrons. In one such test, putting the holes twice as far apart cut those by 30%, and the line by 0.11 eV. The hole draws much of an electron from the slab, although its species has no bond to the surface. That state may be weak in a spectrum, whose main line would then lie higher.", "binding_energy_eV": {"r²SCAN": 401.76, "RPBE": 401.8, "PBEsol": 401.7}, "shifts": [{"from": "free SiMe3(NEt2)'s N bonded to 2 C and Si", "eV": {"r²SCAN": 3.38, "RPBE": 3.31, "PBEsol": 3.18}, "initial-state_part_in_r²SCAN_eV": 5.16, "final-state_part_in_r²SCAN_eV": -1.78}], "in_r²SCAN": {"bader_charge_without_and_with_the_hole_e": [-1.39, -1.32], "species'_gain_of_bader_electrons_with_the_hole": 0.46, "correction_for_the_hole's_images_already_included_eV": -0.12}}, {"line": "C 1s", "atom": "C3", "which_is": "C in C7H20NSi (which has no bond to the surface), bonded to 2 H, C and N", "atoms_like_it_with_itself": 2, "bond_lengths_ang": {"H": [1.09, 1.09], "C": [1.51], "N": [1.51]}, "height_over_the_clean_face's_outermost_heavy_atom_ang": 3.4, "doubt": "With a hole in every cell the work function is under 2 eV, so the species probably draws too many electrons. In one such test, putting the holes twice as far apart cut those by 30%, and the line by 0.11 eV.", "binding_energy_eV": {"r²SCAN": 286.94, "RPBE": 286.93, "PBEsol": 286.79}, "shifts": [{"from": "free SiMe3(NEt2)'s C bonded to 2 H, N and C", "eV": {"r²SCAN": 0.82, "RPBE": 0.73, "PBEsol": 0.67}, "initial-state_part_in_r²SCAN_eV": 2.68, "final-state_part_in_r²SCAN_eV": -1.86}], "in_r²SCAN": {"bader_charge_without_and_with_the_hole_e": [0.21, -0.8], "species'_gain_of_bader_electrons_with_the_hole": 0.36, "range_of_the_like_atoms'_initial-state_shifts_from_this_one_eV": [0.0, 0.22], "correction_for_the_hole's_images_already_included_eV": -0.12}}, {"line": "C 1s", "atom": "C4", "which_is": "C in C7H20NSi (which has no bond to the surface), bonded to 3 H and Si", "atoms_like_it_with_itself": 2, "bond_lengths_ang": {"H": [1.09, 1.09, 1.09], "Si": [1.85]}, "height_over_the_clean_face's_outermost_heavy_atom_ang": 3.9, "doubt": "With a hole in every cell the work function is under 2 eV, so the species probably draws too many electrons. In one such test, putting the holes twice as far apart cut those by 30%, and the line by 0.11 eV. The hole draws much of an electron from the slab, although its species has no bond to the surface. That state may be weak in a spectrum, whose main line would then lie higher.", "binding_energy_eV": {"r²SCAN": 285.53, "RPBE": 285.47, "PBEsol": 285.41}, "shifts": [{"from": "free SiMe3(NEt2)'s C bonded to 3 H and Si", "eV": {"r²SCAN": 0.96, "RPBE": 0.76, "PBEsol": 0.8}, "initial-state_part_in_r²SCAN_eV": 2.37, "final-state_part_in_r²SCAN_eV": -1.41}], "in_r²SCAN": {"bader_charge_without_and_with_the_hole_e": [-0.83, -1.5], "species'_gain_of_bader_electrons_with_the_hole": 0.46, "range_of_the_like_atoms'_initial-state_shifts_from_this_one_eV": [0.0, 0.12], "correction_for_the_hole's_images_already_included_eV": -0.06}}, {"line": "C 1s", "atom": "C5", "which_is": "C in C7H20NSi (which has no bond to the surface), bonded to 3 H and Si", "atoms_like_it_with_itself": 1, "bond_lengths_ang": {"H": [1.09, 1.09, 1.09], "Si": [1.87]}, "height_over_the_clean_face's_outermost_heavy_atom_ang": 6.3, "doubt": "The hole draws much of an electron from the slab, although its species has no bond to the surface. That state may be weak in a spectrum, whose main line would then lie higher.", "binding_energy_eV": {"r²SCAN": 286.28, "RPBE": 286.09, "PBEsol": 286.14}, "shifts": [{"from": "free SiMe3(NEt2)'s C bonded to 3 H and Si", "eV": {"r²SCAN": 1.71, "RPBE": 1.39, "PBEsol": 1.53}, "initial-state_part_in_r²SCAN_eV": 2.96, "final-state_part_in_r²SCAN_eV": -1.25}], "in_r²SCAN": {"bader_charge_without_and_with_the_hole_e": [-0.76, -1.54], "species'_gain_of_bader_electrons_with_the_hole": 0.75, "correction_for_the_hole's_images_already_included_eV": -0.01}}, {"line": "C 1s", "atom": "C6", "which_is": "C in C7H20NSi (which has no bond to the surface), bonded to 3 H and C", "atoms_like_it_with_itself": 2, "bond_lengths_ang": {"H": [1.09, 1.09, 1.09], "C": [1.51]}, "height_over_the_clean_face's_outermost_heavy_atom_ang": 3.9, "doubt": "With a hole in every cell the work function is under 2 eV, so the species probably draws too many electrons. In one such test, putting the holes twice as far apart cut those by 30%, and the line by 0.11 eV. The hole draws much of an electron from the slab, although its species has no bond to the surface. That state may be weak in a spectrum, whose main line would then lie higher.", "binding_energy_eV": {"r²SCAN": 286.3, "RPBE": 286.2, "PBEsol": 286.12}, "shifts": [{"from": "free SiMe3(NEt2)'s C bonded to 3 H and C", "eV": {"r²SCAN": 1.08, "RPBE": 0.86, "PBEsol": 0.9}, "initial-state_part_in_r²SCAN_eV": 2.48, "final-state_part_in_r²SCAN_eV": -1.4}], "in_r²SCAN": {"bader_charge_without_and_with_the_hole_e": [0.01, -1.17], "species'_gain_of_bader_electrons_with_the_hole": 0.47, "range_of_the_like_atoms'_initial-state_shifts_from_this_one_eV": [0.0, 0.3], "correction_for_the_hole's_images_already_included_eV": -0.04}}, {"line": "Ru 3d5/2", "atom": "Ru7", "which_is": "surface Ru bonded to 2 H and 9 Ru", "atoms_like_it_with_itself": 3, "bond_lengths_ang": {"H": [1.88, 1.89], "Ru": "2.59 to 2.72"}, "height_over_the_clean_face's_outermost_heavy_atom_ang": 0.0, "binding_energy_eV": {"r²SCAN": 279.72, "RPBE": 279.73, "PBEsol": 279.72}, "shifts": [{"from": "the substrate's own line", "eV": {"r²SCAN": -0.28, "RPBE": -0.26, "PBEsol": -0.27}, "initial-state_part_in_r²SCAN_eV": -0.22, "final-state_part_in_r²SCAN_eV": -0.06}], "in_r²SCAN": {"bader_charge_without_and_with_the_hole_e": [0.09, -0.21], "range_of_the_like_atoms'_initial-state_shifts_from_this_one_eV": [-0.06, 0.0], "correction_for_the_hole's_images_already_included_eV": 0.0}}], "agreement_of_the_functionals": {"shifts_whose_sign_they_agree_on": 7, "shifts_whose_sign_they_disagree_on": 0, "their_mean_span": "0.18 eV, or 12% of the shifts' mean size"}, "clean_face's_top_atoms'_binding_energies_in_r²SCAN_eV": ["Ru bonded to 3 H and 9 Ru, 0.0 Å deep: 279.77", "Ru bonded to 12 Ru, 2.1 Å deep: 280.10"], "structure": {"about": "In Å, with z along the outward normal. The atoms with lines are numbered, and the rest of the species and the slab's nearest atoms follow.", "cell_ang": [[10.788, 0.0, 0.0], [-5.394, 9.343, 0.0], [0.0, 0.0, 24.0]], "atoms": ["Si1 0.00 0.00 0.00", "N2 1.39 0.79 -0.99", "C3 2.62 -0.07 -1.14", "C4 -1.61 0.73 -0.55", "C5 0.34 0.38 1.79", "C6 0.62 3.17 -0.58", "Ru7 3.71 0.92 -4.54", "H 1.03 0.86 -1.97", "H 0.37 1.45 1.99", "H 1.26 -0.06 2.17", "H -0.48 -0.03 2.38", "H -1.89 1.63 -0.01", "H -1.61 0.97 -1.62", "H -2.39 -0.02 -0.41", "C 0.06 -1.81 -0.38", "H -0.10 -1.99 -1.44", "H -0.76 -2.30 0.16", "H 0.99 -2.31 -0.08", "C 1.78 2.19 -0.60", "C 3.35 -0.41 0.14", "H 1.02 4.18 -0.51", "H 0.03 3.12 -1.50", "H -0.05 3.00 0.27", "H 2.51 2.51 -1.35", "H 2.27 2.14 0.37", "H 2.30 -0.98 -1.66", "H 3.27 0.46 -1.83", "H 3.68 0.48 0.68", "H 2.77 -1.04 0.81", "H 4.25 -0.97 -0.15", "H 3.72 2.48 -3.48", "H 5.06 0.14 -3.47", "H -0.26 0.15 -3.48", "H 1.06 2.45 -3.49", "H 1.04 -2.17 -3.48", "H 9.13 2.49 -3.47", "H 7.77 0.15 -3.47", "Ru 1.05 0.92 -4.53", "H -1.66 -2.18 -3.47", "Ru 3.73 -0.62 -6.62", "H 3.73 -2.16 -3.47", "Ru 2.38 1.72 -6.62", "Ru 5.07 1.71 -6.61", "H 10.48 4.82 -3.47", "Ru 2.38 -1.38 -4.54", "Ru 5.06 -1.39 -4.50", "Ru 2.38 3.25 -4.51", "Ru 6.42 0.94 -4.50", "Ru 5.08 3.27 -4.51", "Ru 9.12 0.94 -4.51", "Ru 10.46 3.27 -4.51", "Ru -0.30 -1.40 -4.51", "H 2.38 4.81 -3.47", "H 5.08 4.83 -3.46"]}, "run_times": ["the ground state of a slab in VASP, in PBEsol and then RPBE and then r²SCAN (108 atoms): 1,930 s on 16 vCPUs (AMD EPYC).", "a core hole of a slab in VASP, in PBEsol and then RPBE and then r²SCAN, 7 runs (108 atoms): 1,895 to 3,539 s each on 16 vCPUs (AMD EPYC, Intel Xeon)."]}